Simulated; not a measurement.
{"formula": "Y6Co2Ru", "space_group": "Immm", "property": "relaxed structure and formation energy", "method": {"name": "r²SCAN", "program": "dft", "known_error": "On magnetic metals in our tests, it missed measured formation enthalpies by 0.08 eV per atom and volumes by 2% on average. Its competing phases and elements may have used any of our builds. Put on one zero, their energies agreed within 0.13 meV per atom in nine of ten, but about one magnetic run in fifty ended in another state."}, "notes": ["A learned potential took the relaxation's first steps, and DFT finished it. No distortion of lower symmetry was looked for, except any that an order of spins or orbitals brings, so the crystal may be unstable against one.", "The hull is built from a list of measured and predicted phases of these elements, in the same method. Most of those were relaxed by a learned potential and then loosely by DFT, which in a few left the potential's cell as it was.", "In our tests the cohesive energies of 22 transition metals missed by 0.4 eV per atom on average, and a compound carries its elements' errors in proportion.", "The states at the Fermi level are averaged over about 0.1 eV.", "A label such as Y1 counts that element's sites, in the structure's order.", "The formation energy is relative to hcp Y (ferromagnetic in r²SCAN, unlike the real metal; the moments lower that metal by about 40 meV per Y atom), ferromagnetic fcc Co (lower in r²SCAN than its usual form) and hcp Ru.", "Our list of phases has no other structure of this formula, so none was compared.", "r²SCAN puts the magnetic metals Cr, Fe and Co too low in energy beside many of their compounds, so one that has been made can seem unstable, most of all where that element is among its competing phases. In our tests, the formation energies of CoSb, Co₂P, Zr₂Co, HfCo₂, FeGe, FeSi and Cr₃Si lay about 0.1 to 0.2 eV per atom above measured ones, but those of Pt's alloys with Cr or Fe (CrPt₃, FePt, FePt₃ and Fe₃Pt) lay about as far below.", "r²SCAN can give a metal moments that are too large, or that the real one lacks, and can choose the wrong order."], "values": {"formation_energy_eV_per_atom": -0.107, "energy_above_hull_meV_per_atom": 75, "cohesive_energy_eV_per_atom": 4.6, "band_gap_eV": 0.0, "states_at_fermi_level_per_eV_per_atom": 0.72, "unenhanced_sommerfeld_coefficient_mJ_per_K2_per_mol_of_atoms": 1.71, "density_g_per_cm3": 5.86, "volume_Å3_per_atom": 23.7, "magnetic_order": "ferrimagnetic", "kind_of_order_is_decided_in_this_method": true, "net_moment_μB_per_formula_unit": 0.56, "dimensions_of_bonding": 3, "is_polar": false, "nearest_neighbours_Å": {"Co–Co": 2.12, "Y–Co": 2.73, "Y–Ru": 2.81}, "neighbours": {"Y1": "2 Ru at 2.81 and 3.11 Å, 2 Co at 2.94 and 3.18 Å and 9 Y at 3.48 to 3.58 Å", "Y2": "3 Co (1 at 2.73 and 2 at 2.83 Å), 10 Y at 3.23 to 3.60 Å and 1 Ru at 3.40 Å", "Y3": "3 Co (1 at 2.84 and 2 at 3.05 Å), 1 Ru at 2.89 Å and 9 Y at 3.26 to 3.60 Å", "Co1": "8 Y (4 at 2.83, 2 at 2.84 and 2 at 2.94 Å), 1 Co at 3.10 Å and 1 Ru at 3.17 Å", "Co2": "1 Co at 2.12 Å and 8 Y (2 at 2.73, 4 at 3.05 and 2 at 3.18 Å)", "Ru1": "8 Y (4 at 2.81 and 4 at 3.40 Å)", "Ru2": "8 Y (4 at 2.89 and 4 at 3.11 Å) and 2 Co at 3.17 Å"}, "lowest_mixture_of_other_formulas": [{"formula": "YCo", "space_group": "R-3m", "share_of_atoms": 0.444, "formation_energy_eV_per_atom": -0.116, "structure_is_from": "the Materials Project"}, {"formula": "Y3Ru", "space_group": "Pnma", "share_of_atoms": 0.444, "formation_energy_eV_per_atom": -0.293, "structure_is_from": "the Materials Project"}, {"formula": "Y", "share_of_atoms": 0.111}], "energy_above_that_mixture_meV_per_atom": 75}, "structure": {"cell": {"a": 9.473, "b": 9.44, "c": 9.54}, "sites": [["Y", "8l", 0, 0.3148, 0.2698], ["Y", "8m", 0.1838, 0, 0.1693], ["Y", "8n", 0.252, 0.3272, 0], ["Co", "4g", 0, 0.164, 0], ["Co", "4i", 0, 0, 0.3891], ["Ru", "2b", 0, 0.5, 0.5], ["Ru", "2d", 0.5, 0, 0.5]], "relaxed_in": "r²SCAN", "before_relaxation": {"source": "a calculated one from the Alexandria database", "space_group": "Immm", "cell": {"a": 9.411, "b": 9.411, "c": 9.591}, "sites": [["Y", "8l", 0, 0.3147, 0.2632], ["Y", "8m", 0.185, 0, 0.172], ["Y", "8n", 0.2584, 0.3249, 0], ["Co", "4g", 0, 0.1645, 0], ["Co", "4i", 0, 0, 0.3874], ["Ru", "2b", 0, 0.5, 0.5], ["Ru", "2d", 0.5, 0, 0.5]]}}, "run_times": {"relaxation_and_ground_state": ["The learned potential PET-OMat, first guess at the structure, which DFT may not use (18 atoms): 12 s on 4 vCPUs (AMD EPYC).", "r²SCAN single point, 2 runs (18 atoms): 42 s (108 k-points, light settings) and 64 s (3×3×3 k-mesh, spin-polarised) on 4 vCPUs (Intel Xeon).", "r²SCAN single point, 20 runs (spin-polarised): from 33 s (18 atoms, 192 k-points, light settings) to 5.5 min (36 atoms, 96 k-points, light settings) on 16 vCPUs (Intel Xeon), summing to 34 min.", "r²SCAN relaxation, 2 runs (18 atoms, 96 k-points, spin-polarised): 5.4 min (7 steps) and 28 min (6 steps) on 16 vCPUs (Intel Xeon).", "r²SCAN relaxation (36 atoms, 50 k-points, spin-polarised, 5 steps): 32 min on 32 vCPUs (Intel Xeon).", "r²SCAN single point, 6 runs (spin-polarised): from 2.2 min (36 atoms, 54 k-points, light settings) to 15 min (18 atoms, 6×6×6 k-mesh) on 16 vCPUs (Intel Xeon), summing to 37 min.", "r²SCAN single point, 2 runs (36 atoms, 108 k-points, spin-polarised): 16 to 17 min each on 32 vCPUs (Intel Xeon).", "r²SCAN relaxation, 2 runs (spin-polarised): 78 s (18 atoms, 96 k-points, 6 steps) and 4.2 min (36 atoms, 50 k-points, 5 steps) on 16 vCPUs (Intel Xeon).", "r²SCAN single point with band energies (18 atoms, 6×6×6 k-mesh, bands at 107 k-points, spin-polarised): 1.7 min on 16 vCPUs (Intel Xeon).", "Together these used 64 vCPU-hours."]}}